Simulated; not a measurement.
{"formula": "C11H8AgN5O3", "space_group": "P-1", "property": "spin–orbit splittings at the band edges", "method": {"name": "r²SCAN with spin–orbit coupling", "program": "dft", "known_error": "In our tests on 11 semiconductors with no atom heavier than tellurium, r²SCAN's split-off energies were typically 5% under the measured ones (in Carrier and Wei, arXiv:cond-mat/0403409), while its gaps are usually too narrow, and its spin splittings have had only one test against measurement (Sakano et al., arXiv:1205.3005)."}, "notes": ["The bands, and so the gap, were made self-consistent with spin–orbit coupling, with no atom moved.", "The crystal has an inversion, which with time reversal keeps every level twofold, so no band's spins are split.", "Coordinates of k are in the reciprocal axes of the conventional cell.", "The remaining notes are on the crystal's structure and ground state.", "r²SCAN+rVV10 puts Cu's and Ag's filled d levels too high, so such a compound's gap is typically 0.6 to 1.1 eV too narrow, and can close."], "values": {"r²SCAN_gap_without_the_coupling_eV": 2.22, "r²SCAN_gap_with_the_coupling_eV": 2.2, "valence_top_at": "zone-boundary point k = (0, 0.5, −0.5)", "conduction_bottom_at": "near k = (0.04, 0.33, 0.17)", "valence_spin_splitting_meV": 0, "valence_spin_splitting_coefficient_α_eV_Å": 0, "conduction_spin_splitting_meV": 0, "conduction_spin_splitting_coefficient_α_eV_Å": 0}, "structure": {"cell": {"a": 8.173, "b": 8.47, "c": 9.554, "alpha": 102.14, "beta": 108.62, "gamma": 108.81}, "sites": [["Ag", "2i", 0.1778, 0.3708, 0.4428], ["C", "2i", 0.1129, 0.6104, 0.8826], ["C", "2i", 0.1323, 0.7526, 1.0013], ["C", "2i", 0.1964, 0.2345, 0.7303], ["C", "2i", 0.2033, 0.4991, 0.9175], ["C", "2i", 0.2245, 0.1363, 0.828], ["C", "2i", 0.2424, 0.7754, 0.1538], ["C", "2i", 0.245, 0.0609, 0.5434], ["C", "2i", 0.2692, -0.0039, 0.7779], ["C", "2i", 0.2762, 0.955, 0.6319], ["C", "2i", 0.3159, 0.5231, 0.0715], ["C", "2i", 0.33, 0.6613, 0.1883], ["O", "2i", 0.2626, 0.1985, 0.234], ["O", "2i", 0.4695, 0.7129, 0.7898], ["O", "2i", 0.4694, 0.6622, 0.5566], ["N", "2i", 0.0132, 0.5511, 0.7222], ["N", "2i", 0.0359, 0.4141, 0.6576], ["N", "2i", 0.1507, 0.3793, 0.7728], ["N", "2i", 0.2094, 0.201, 0.5924], ["N", "2i", 0.4419, 0.2742, 0.2948], ["H", "2i", 0.0626, 0.8385, 0.9739], ["H", "2i", 0.2136, 0.1682, 0.9396], ["H", "2i", 0.2525, 0.0396, 0.4302], ["H", "2i", 0.2623, 0.8845, 0.2496], ["H", "2i", 0.2989, 0.9193, 0.8521], ["H", "2i", 0.3054, 0.8433, 0.5878], ["H", "2i", 0.3865, 0.438, 0.0991], ["H", "2i", 0.4105, 0.6821, 0.3103]], "relaxed_in": "r²SCAN+rVV10", "starting_structure": "a measured one from the Crystallography Open Database"}, "ground_state": {"method": "r²SCAN+rVV10", "program": "dft", "energy_above_hull_meV_per_atom": 411, "magnetic_order": "none"}, "notes_on_the_results": {"notes": ["Without the coupling, neither edge is a threefold level that lies clear of the other bands, so no split-off energy is given.", "The remaining notes are on the crystal's structure and ground state.", "Its volume ends 6% smaller than in the measured structure from which it began. The calculation leaves out thermal and zero-point expansion."]}, "run_times": {"this_property": ["r²SCAN single point, 2 runs (56 atoms): 14 s (18 k-points) and 43 s (80 k-points) on 16 vCPUs (Intel Xeon).", "r²SCAN single point with band energies, 3 runs (56 atoms, 18 k-points): from 7 s (bands at 15 k-points) to 48 s (bands at 96 k-points) on 16 vCPUs, summing to 90 s.", "r²SCAN+SOC single point with band energies (56 atoms, 18 k-points, with a search for the band edges over many further k-points): 30 s on 16 vCPUs (Intel Xeon).", "Together these used 47 vCPU-minutes."]}}